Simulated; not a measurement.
{"formula": "Ba3SrGe2", "space_group": "Ibam", "property": "Seebeck coefficient against doping and temperature", "of": {"carriers": "electrons"}, "method": {"name": "Boltzmann equation at a constant relaxation time, on r²SCAN's bands with spin–orbit coupling", "program": "The DFT code and BoltzTraP2 26.3.1", "known_error": "In our tests on six undoped semimetals at 300 K, it had the wrong sign in four, and missed the measured coefficients by 9 to 177 μV/K. In later tests with the DFT code on ScAs and WSi₂, whose bands overlap by over 1 eV, it had the right signs, and missed their small coefficients by up to 7 μV/K. In our tests on 18 doped crystals with gaps under 1 eV in r²SCAN, it missed 76 measured coefficients by 24 μV/K in the median, and nine in ten by under 100. Our checks add no k-points between the lines that a note describes, so a value can occasionally be off by several times what they show, above all where many bands cross near an edge, as in a supercell."}, "notes": ["The undoped values hang on the gap, and the coefficient above all on the assumption that electrons and holes have the same relaxation time.", "Each mass is that of one parabolic band with as many electrons and the same conductivity or Seebeck coefficient. Those are of the electrons alone, and count the undoped crystal's own among them.", "The values without an axis are for grains of all orientations side by side.", "While one sign of carrier conducts, the coefficient depends on how the relaxation time changes with energy, and not on its length. The second set of values has scattering in proportion to the density of states, which in doped crystals missed measurements by more, nearly always falling short, and sometimes had the wrong sign.", "The highest power factor is sought among the dopings of 10¹⁷ to 10²¹ per cm³ that give the coefficient the carriers' own sign, and leave the Fermi level within 0.5 eV of the gap.", "Doping only moves the Fermi level in the static crystal's bands, which is crude at 10²¹ per cm³. Phonon drag and polarons are left out, and whether the crystal can be so doped or so heated isn't calculated."], "caution": "Some of these results are doubtful; see the notes after them.", "values": {"net_doping_per_cm3": [1e+18, 1e+19, 1e+20, 1e+21], "seebeck_coefficient_microvolt_per_K": {"300 K": [-191, -116, -44, null], "600 K": [-62, -133, -94, -79], "900 K": [-23, -58, -137, -105]}, "seebeck_coefficient_with_scattering_by_density_of_states_microvolt_per_K": {"300 K": [-159, -47, 9, null], "600 K": [-109, -89, 1, 34], "900 K": [-77, -74, -24, 41]}, "seebeck_coefficient_by_axis_microvolt_per_K": {"a": {"300 K": [-195, -115, -44, null], "600 K": [-68, -134, -92, -44], "900 K": [-20, -55, -125, -67]}, "b": {"300 K": [-123, -136, -30, null], "600 K": [69, -73, -112, -199], "900 K": [null, null, -249, null]}, "c": {"300 K": [-194, -116, -46, null], "600 K": [-77, -139, -94, -48], "900 K": [-37, -69, -130, -75]}}, "conductivity_over_relaxation_time_1e18_per_ohm_m_s": {"300 K": [0.27, 1.5, 7.6, null], "600 K": [1.1, 1.6, 6.8, 29], "900 K": [2.6, 2.7, 5.9, 26]}, "conductivity_over_relaxation_time_by_axis_1e18_per_ohm_m_s": {"a": {"300 K": [0.42, 2.3, 11, null], "600 K": [1.7, 2.3, 10, 35], "900 K": [3.8, 4.0, 8.6, 31]}, "b": {"300 K": [0.038, 0.21, 1.3, null], "600 K": [0.24, 0.27, 1.1, 19], "900 K": [0.67, 0.67, 1.4, null]}, "c": {"300 K": [0.36, 2.0, 10, null], "600 K": [1.4, 2.1, 9.1, 32], "900 K": [3.3, 3.5, 7.8, 29]}}, "undoped_seebeck_coefficient_microvolt_per_K": {"300 K": -117, "600 K": -48, "900 K": -18}, "undoped_seebeck_coefficient_with_scattering_by_density_of_states_microvolt_per_K": {"300 K": -175, "600 K": -110, "900 K": -77}, "undoped_seebeck_coefficient_by_axis_microvolt_per_K": {"a": {"300 K": -129, "600 K": -55, "900 K": -16}, "b": {"300 K": 58, "600 K": 88, "900 K": null}, "c": {"300 K": -125, "600 K": -65, "900 K": -33}}, "undoped_conductivity_over_relaxation_time_1e18_per_ohm_m_s": {"300 K": 0.18, "600 K": 1.1, "900 K": 2.6}, "undoped_conductivity_over_relaxation_time_by_axis_1e18_per_ohm_m_s": {"a": {"300 K": 0.27, "600 K": 1.6, "900 K": 3.8}, "b": {"300 K": 0.031, "600 K": 0.24, "900 K": 0.68}, "c": {"300 K": 0.23, "600 K": 1.4, "900 K": 3.3}}, "undoped_carriers_of_each_sign_per_cm3": {"300 K": 6.8e+17, "600 K": 6.4e+18, "900 K": 2.2e+19}, "fermi_level_above_the_conduction_band_bottom_eV": {"300 K": [0.0, 0.07, 0.24, null], "600 K": [0.0, 0.04, 0.21, 0.49], "900 K": [0.01, 0.03, 0.17, 0.45]}, "conductivity_mass_in_electron_masses": {"300 K": [0.15, 0.19, 0.37, null], "600 K": [0.24, 0.26, 0.42, 0.98], "900 K": [0.37, 0.38, 0.5, 1.1]}, "seebeck_mass_in_electron_masses": {"300 K": [0.18, 0.2, 0.32, null], "600 K": [0.24, 0.25, 0.36, 1.4], "900 K": [0.35, 0.35, 0.46, 1.3]}, "highest_power_factor_over_relaxation_time_1e10_W_per_m_K2_s": {"300 K": null, "600 K": null, "900 K": null}, "doping_at_that_power_factor_per_cm3": {"300 K": null, "600 K": null, "900 K": null}, "seebeck_coefficient_at_that_power_factor_microvolt_per_K": {"300 K": null, "600 K": null, "900 K": null}, "with_a_coefficient_of_at_least_100_microvolt_per_K": {"highest_power_factor_over_relaxation_time_1e10_W_per_m_K2_s": {"300 K": 2.0, "600 K": 5.9}, "doping_at_that_power_factor_per_cm3": {"300 K": 9e+18, "600 K": 8e+19}, "seebeck_coefficient_at_that_power_factor_microvolt_per_K": {"300 K": -124, "600 K": -101}}, "gap_of_these_bands_eV": 0.08}, "structure": {"cell": {"a": 7.678, "b": 16.413, "c": 7.502}, "sites": [["Ba", "4a", 0, 0, 0.25], ["Ba", "8j", 0.2177, 0.311, 0], ["Sr", "4b", 0.5, 0, 0.25], ["Ge", "8j", 0.2341, 0.6165, 0]], "relaxed_in": "r²SCAN", "starting_structure": "a calculated one from the Alexandria database"}, "ground_state": {"method": "r²SCAN", "program": "dft", "energy_above_hull_meV_per_atom": 54, "magnetic_order": "none"}, "notes_on_the_results": {"notes": ["The undoped crystal's own electrons and holes change the coefficient by 10 μV/K or more up to 10¹⁸ per cm³ at 300 K, up to 10¹⁹ at 600 K and up to 10²⁰ at 900 K, and the second set's often at heavier doping and lower temperature too. Those values hang on the gap, and on giving electrons and holes the same relaxation time. r²SCAN usually makes a gap too narrow. HSE06 gives these bands a gap of 0.24 eV.", "The bands have a gap of 0.08 eV, against a gap of 0.11 eV without spin–orbit coupling. A narrow gap or an overlap can change much with the method, and these results with it.", "Within 0.3 eV of their bottom, the conduction bands have minima at Γ (one valley).", "The sums count the calculated bands' states within 1.2 eV of the band edges, with BoltzTraP2's limit on the Fermi function's argument (fd._FD_XMAX) set to 60. For the second set, our script finds the mean squared velocity at each energy in bins of 0.005 meV, on up to eight randomly shifted k-meshes.", "BoltzTraP2 interpolated the bands from 253 k-points that symmetry leaves distinct, and misses further points near the edges by about 2 meV. The crystal's lattice planes lie up to 8.2 Å apart, so each k-point near a band edge was put on a line of 12 across the zone, at right angles to those planes. As a check, the sums were repeated with lines of half as many, and with a Fourier series that is smoother from one line to the next, and on a coarser mesh of the interpolated bands, each time with other random shifts. That changes the given tables of Seebeck coefficients and conductivities by 5% or less, with a coefficient's size taken as at least 86 μV/K and at most 500. Any that it changes by over 5%, or doesn't give, is null, as is an axis's coefficient wherever its conductivity is. So is any mass or power factor that rests on one, or itself changes by over 10%, or whose best doping isn't settled.", "A Seebeck coefficient is also null where the Fermi level would lie over 0.5 eV beyond the gap, which wasn't calculated.", "The remaining notes are on the crystal's structure and ground state.", "In r²SCAN, a gap as narrow as this crystal's is often half the real one, or less."]}, "run_times": {"this_property": ["r²SCAN+SOC single point with band energies, 4 runs (12 atoms, 48 k-points): from 35 s (bands at 16 k-points) to 73 s (bands at 53 k-points) on 16 vCPUs (Intel Xeon), summing to 3.5 min.", "r²SCAN+SOC single point with band energies (12 atoms, 48 k-points, bands at 147 k-points): 3.2 min on 16 vCPUs (Intel Xeon).", "BoltzTraP2, band interpolation and Boltzmann transport, 4 runs (12 atoms, 15 bands): from 17 s to 52 s (both of those: 253 irreducible k-points) on 4 vCPUs (Intel Xeon), summing to 2.0 min.", "BoltzTraP2, band interpolation and search for valleys (12 atoms, 15 bands, 112 irreducible k-points): 4 s on 4 vCPUs (AMD EPYC).", "Together these used 1.9 vCPU-hours."]}}